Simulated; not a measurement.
{"formula": "BaSi2O4(OH)2·2H2O", "space_group": "P2_1/c", "property": "electric field gradients and quadrupole couplings", "method": {"name": "r²SCAN", "program": "dft", "known_error": "In our tests on 74 crystals, 83 quadrupole couplings of various elements lay typically 10% from the measured ones, and within 25% four times in five, though small ones can be far off."}, "notes": ["The gradients are for atoms at rest. Vzz is the tensor's principal value of largest size. A coupling is the size of eQVzz/h, for the isotope's tabulated quadrupole moment Q (Stone, IAEA, INDC(NDS)-0833, 2021). A site's number counts its element's sites in the structure's order.", "Our tests had no ²H. Where water or a CH₃, NH₃ or NH₄ group turns, a measured coupling is an average, and can be far smaller.", "The remaining notes are on the crystal's structure and ground state.", "The gap in r²SCAN is typically 20 to 30% too narrow, by our tests."], "caution": "Some of these results are doubtful; see the notes after them.", "values": {"sites": {"Ba": {"Vzz_1e21_V_per_m2": 5.75, "asymmetry": 0.37, "isotope": "137Ba", "quadrupole_coupling_size_MHz": 32.8, "highest_NQR_line_MHz": 16.8}, "H1": {"Vzz_1e21_V_per_m2": 3.34, "asymmetry": 0.14, "isotope": "2H", "quadrupole_coupling_size_MHz": 0.231, "highest_NQR_line_MHz": 0.181}, "H2": {"Vzz_1e21_V_per_m2": 3.83, "asymmetry": 0.11, "isotope": "2H", "quadrupole_coupling_size_MHz": 0.264, "highest_NQR_line_MHz": 0.205}, "H3": {"Vzz_1e21_V_per_m2": 2.86, "asymmetry": 0.15, "isotope": "2H", "quadrupole_coupling_size_MHz": 0.198, "highest_NQR_line_MHz": 0.156}, "H4": {"Vzz_1e21_V_per_m2": 3.52, "asymmetry": 0.12, "isotope": "2H", "quadrupole_coupling_size_MHz": 0.244, "highest_NQR_line_MHz": 0.19}, "H5": {"Vzz_1e21_V_per_m2": 2.28, "asymmetry": 0.1, "isotope": "2H", "quadrupole_coupling_size_MHz": 0.158, "highest_NQR_line_MHz": 0.122}, "H6": {"Vzz_1e21_V_per_m2": 2.9, "asymmetry": 0.1, "isotope": "2H", "quadrupole_coupling_size_MHz": 0.201, "highest_NQR_line_MHz": 0.156}, "Si1": {"Vzz_1e21_V_per_m2": -2.54, "asymmetry": 0.42}, "Si2": {"Vzz_1e21_V_per_m2": -3.35, "asymmetry": 0.52}, "O1": {"Vzz_1e21_V_per_m2": -12.8, "asymmetry": 0.86, "Vzz_axis": "at 90° to the line to its nearest atom, an H", "isotope": "17O", "quadrupole_coupling_size_MHz": 7.94, "highest_NQR_line_MHz": 2.15}, "O2": {"Vzz_1e21_V_per_m2": -13.3, "asymmetry": 0.88, "Vzz_axis": "at 90° to the line to its nearest atom, an H", "isotope": "17O", "quadrupole_coupling_size_MHz": 8.24, "highest_NQR_line_MHz": 2.22}, "O3": {"Vzz_1e21_V_per_m2": 9.07, "asymmetry": 0.65, "Vzz_axis": "at 20° to the line to its nearest atom, an H", "isotope": "17O", "quadrupole_coupling_size_MHz": 5.62, "highest_NQR_line_MHz": 1.57}, "O4": {"Vzz_1e21_V_per_m2": 3.94, "asymmetry": 0.15, "Vzz_axis": "towards a neighbouring Si", "isotope": "17O", "quadrupole_coupling_size_MHz": 2.44, "highest_NQR_line_MHz": 0.728}, "O5": {"Vzz_1e21_V_per_m2": 4.05, "asymmetry": 0.13, "Vzz_axis": "towards a neighbouring Si", "isotope": "17O", "quadrupole_coupling_size_MHz": 2.51, "highest_NQR_line_MHz": 0.75}, "O6": {"Vzz_1e21_V_per_m2": 7.77, "asymmetry": 0.5, "Vzz_axis": "at 23° to its shortest bond (to Si)", "isotope": "17O", "quadrupole_coupling_size_MHz": 4.81, "highest_NQR_line_MHz": 1.38}, "O7": {"Vzz_1e21_V_per_m2": 7.98, "asymmetry": 0.38, "Vzz_axis": "at 21° to its shortest bond (to Si)", "isotope": "17O", "quadrupole_coupling_size_MHz": 4.94, "highest_NQR_line_MHz": 1.44}, "O8": {"Vzz_1e21_V_per_m2": 10.1, "asymmetry": 0.74, "Vzz_axis": "at 17° to the line to its nearest atom, an H", "isotope": "17O", "quadrupole_coupling_size_MHz": 6.25, "highest_NQR_line_MHz": 1.73}}}, "structure": {"cell": {"a": 7.859, "b": 10.577, "c": 8.447, "beta": 94.83}, "sites": [["Ba", "4e", 0.2042, 0.1487, 0.1237], ["H", "4e", 0.0036, 0.6113, 0.0464], ["H", "4e", 0.0677, 0.6383, 0.726], ["H", "4e", 0.1142, 0.0833, 0.8024], ["H", "4e", 0.1681, 0.0379, 0.4949], ["H", "4e", 0.182, 0.6705, 0.2367], ["H", "4e", 0.415, 0.5672, 0.1593], ["Si", "4e", 0.299, 0.7451, 0.9683], ["Si", "4e", 0.4904, 0.1165, 0.7735], ["O", "4e", 0.0053, 0.5697, 0.671], ["O", "4e", 0.1212, 0.1194, 0.4577], ["O", "4e", 0.1441, 0.7098, 0.3374], ["O", "4e", 0.2341, 0.6286, 0.0684], ["O", "4e", 0.306, 0.1508, 0.8214], ["O", "4e", 0.3564, 0.634, 0.5827], ["O", "4e", 0.4659, 0.7107, 0.8731], ["O", "4e", 0.4827, 0.0302, 0.2807]], "relaxed_in": "r²SCAN", "starting_structure": "a measured one from the Crystallography Open Database"}, "ground_state": {"method": "r²SCAN", "program": "dft", "energy_above_hull_meV_per_atom": 0, "magnetic_order": "none"}, "notes_on_the_results": {"notes": ["By Löwdin's projections, O1's p orbital along the axis of Vzz holds 1.91 electrons, and the two across it 1.57 each on average; O2's p orbital along the axis of Vzz holds 1.91 electrons, and the two across it 1.56 each on average; O8's p orbital along the axis of Vzz holds 1.52 electrons, and the two across it 1.80 each on average. These counts move charge from anions to cations, so they compare only between sites with like neighbours, and to about 0.03 electron. In our tests such counts followed large changes of a gradient, but not always those of about 10%.", "Where the asymmetry is near 1, Vzz's sign and axis say little."]}, "run_times": {"this_property": ["r²SCAN single point with electric field gradients (68 atoms, 60 k-points): 21 s on 16 vCPUs (AMD EPYC).", "r²SCAN single point (68 atoms, 60 k-points): 46 s on 16 vCPUs (AMD EPYC).", "Together these used 18 vCPU-minutes."]}}